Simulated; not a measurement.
{"formula": "Si(CN2)2", "space_group": "Pn-3m", "property": "point defect", "of": {"defect": "N vacancy"}, "method": {"name": "HSE06 supercell at one k-point, with the atoms relaxed from where r²SCAN left them after a search in PBEsol, and corrected for its size, with r²SCAN's changes of energy in a larger supercell of 126 atoms", "program": "VASP 6.6.1, with our DFT code for the band gap and the permittivities, and pydefect 0.10.1 for the correction", "known_error": "Seven anion vacancies' levels were 0.5 eV from measured ones on average; those tests had no larger supercell and no relaxation in the hybrid."}, "notes": ["Charges from +3 to −1 were calculated, in a supercell of 56 atoms whose images lie 11.5 Å apart. There, at one mean-value k-point, away from Γ, VASP relaxed nine defect structures with PBEsol, and then, with r²SCAN, the best at each charge that the defect held. A relaxation stops, often at its first step in the second functional, once it is predicted to gain under 4 meV more in the first or 8 meV in the second, and that gain is counted. One that runs out of steps may have up to 50 meV left. The size correction (after Kumagai and Oba) uses a static permittivity of 4.5.", "Only the nearest neighbours are listed, so longer bonds may be left out.", "The remaining notes are on the crystal's structure and ground state.", "The gap in r²SCAN is typically 20 to 30% too narrow, by our tests."], "caution": "Some of these results are doubtful; see the notes after them.", "structure": {"origin_choice": 2, "cell": {"a": 6.641}, "sites": [["Si", "2a", 0.25, 0.25, 0.25], ["C", "4b", 0, 0, 0], ["N", "8e", 0.1043, 0.1043, 0.1043]], "relaxed_in": "r²SCAN", "starting_structure": "a calculated one from the Materials Project"}, "values": {"host_band_gap_eV": 5.58, "stable_charges": [1, 0, -1], "transition_levels": [{"charges": "+1/0", "above_valence_band_eV": 3.01, "below_conduction_band_eV": 2.57}, {"charges": "0/-1", "above_valence_band_eV": 4.0, "below_conduction_band_eV": 1.58}], "capture_of_a_carrier": {"charge_before": 0, "captures": "hole", "zero_phonon_line_eV": 3.01, "relaxation_energy_eV": 1.63, "mean_phonon_energy_meV": 133, "huang_rhys_factor": 12.3, "classical_barrier_to_nonradiative_capture_eV": 0.29, "emission_peak_if_radiative_eV": 1.38, "emission_width_at_300_K_eV": 1.1}}, "ground_state": {"method": "r²SCAN", "program": "our DFT code", "energy_above_hull_meV_per_atom": 222, "magnetic_order": "none"}, "notes_on_the_results": {"notes": ["The perfect crystal gains by a distortion that a defect or a carrier set off in another calculation, so it is probably unstable at 0 K, and these numbers are for the undistorted form.", "From another starting structure this defect rearranged the whole cell, so a lower form exists, its energies are upper limits, and its levels may be wrong.", "VASP then relaxed the perfect cell and three of the defect's structures in HSE06, on the same lattice. The perfect cell's atoms hardly moved. The valence-band top is the perfect cell's highest level, moved by r²SCAN's step from its k-point to the true top. The gap of 5.58 eV is HSE06's by our DFT code on r²SCAN's structure, plus the 0.01 eV by which relaxing widened it at the cell's k-point.", "With r²SCAN, VASP also relaxed the states that are stable or nearly so in a larger supercell, of 126 atoms whose images lie 14.9 Å apart, and corrected them likewise. That changed their energies by −0.24 eV at +1, −0.37 eV at 0 and −0.13 eV at −1. HSE06 wasn't run in that cell, and its energies at those charges are given the same changes. A still larger cell might move a level by up to as much again, either way.", "As the Fermi level rises through the gap, the defect's charge goes from +1 to 0, then −1. (+1/0) lies 3.01 eV above the valence-band top and 2.57 eV below the conduction-band bottom. (0/−1) lies 4.00 eV above the valence-band top and 1.58 eV below the conduction-band bottom.", "Counting from the valence-band top, the study from r²SCAN's energies, in HSE06's gap of 5.57 eV on r²SCAN's structure, has (+1/0) at 2.90 eV; (0/−1) at 4.15 eV.", "At a charge of +1, its nearest C (at first 1.20 Å away) moves about 0.55 Å inwards. At a charge of 0, with one unpaired electron and 76% of the atoms' spin on one C and one N, its nearest C (at first 1.20 Å away) moves about 0.45 Å inwards. At a charge of −1, one C atom nearby moves 1.5 Å away from the site, and then has 1 N at 1.18 Å.", "The defect's own relaxation in HSE06 gained 0.02 eV at +1, 0.02 eV at 0 and 0.02 eV at −1.", "At a charge of 0 the defect can capture a hole from the valence-band top, which frees 3.01 eV. The atoms then move, by 1.8 amu^½ Å in mass-weighted distance, and give 1.63 eV to phonons, so the emission peaks at 1.38 eV. Of that relaxation, 0.35 eV is the correction for the cell's size, mostly for the ions' polarisation beyond it. The motion and its forces are only those within the cell. By the forces that set off that motion, the phonons' mean energy is 133 meV, and so the Huang–Rhys factor is 12. That makes the band 1.09 eV wide at half its height in the cold, and 1.10 eV at 300 K. The two states' parabolas cross 0.29 eV up, which is the classical barrier to capture without light. Any error in HSE06's gap passes into these energies. Stiff modes rule the phonons' mean energy, so the Huang–Rhys factor is a lower bound. In our one test, HSE06 put the emission of C in GaN 0.6 eV too low.", "In the study in r²SCAN, the last electron at a charge of −1 is bound hardly more deeply, if at all, than one that traps itself in the perfect crystal, which gains 1.39 eV with its self-interaction avoided. So it may belong or pass to the host, and that charge may not be stable. HSE06 often makes so wide a gap too narrow, by a few tenths of an eV or, in the widest, by over 2 eV, so levels may lie further from one edge or both than is given, and one just inside the true gap may be missed.", "The remark that a lower form exists rests on a run at a charge of −3, beyond the charges that were calculated here. So a further charge may be stable, but that doesn't show a lower form at any of these."]}, "run_times": {"this_property": ["Our DFT code, r²SCAN single point (14 atoms, 32 k-points): 8 s on 4 vCPUs (Intel Xeon Platinum 8375C).", "Our DFT code, HSE06 single point with band energies (14 atoms, 3×3×3 k-mesh, bands at 5 k-points): 19 s on 16 vCPUs (AMD EPYC).", "Our DFT code, r²SCAN single point with band energies (14 atoms, 54 k-points, bands at 4 k-points): 4 s on 4 vCPUs (Intel Xeon 6975P-C).", "Our DFT code, r²SCAN DFPT Γ-point phonons, permittivity and Born charges with their ground state (14 atoms, 32 k-points, further k-points of its own for the field's response): 32 s on 4 vCPUs (Intel Xeon 6975P-C).", "pydefect, finite-size charge corrections, 14 runs: 2 to 3 s each on 4 vCPUs, summing to 29 s.", "Its runs, timed or not, include those on the perfect crystal, and the semilocal search for the defect's structures."]}}